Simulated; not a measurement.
{"compound": "Ti2(C6H18N4Si)2(NMe2)4", "formula": "C20H60N12Si2Ti2", "g_per_mol": 620.7, "ligands_with_charges_guessed_from_their_bond_lengths": {"C6H18N4Si": "CN(C)[Si]([N-2])(N(C)C)N(C)C, bound by 1 N to 2 metal atoms", "NMe2": "C[N-]C, bound by 1 N"}, "crystal": "The start is a measured structure (at 150 K, Samuel D. Cosham et al., 2011, doi:10.1021/ic2015644; COD 4327006). As it's used here, it's in P-1 and is made of molecules, with 1 C20H60N12Si2Ti2 in a primitive cell.", "method": "Plane-wave PAW DFT in VASP 6.6.1, at 520 eV, without spin–orbit coupling. rev-vdW-DF2 relaxed the crystal, with its cell and in its starting symmetry unless a mode at Γ proved clearly unstable, and the free molecule. r²SCAN-D4, r²SCAN+rVV10 and, in all but the dearest crystals, PBE0-D4 are single points on those structures. The compound is taken to stay this crystal and to evaporate whole: melting, other crystal forms, the loss of a ligand and decomposition weren't calculated, so a value doesn't show that it can be sublimed. Each molecule is in a cube that keeps it over 9 Å from its images, with a dipole correction. The crystal's k-mesh is 2×2×2 for its energies, in a primitive cell of 8.3×10.5×10.7 Å. PBE0's exact exchange is cut off at 7 Å in both phases. No other size of molecule was tried in the vapour. Every method shares rev-vdW-DF2's harmonic vibrations. The crystal has no thermal expansion or disorder, which overstates the entropy of sublimation and the pressure. The gas is ideal, with one conformer and any mirror image. Above its melting point the real pressure is the liquid's, which is lower. The vibrations come from finite differences, of 0.015 Å in the gas and 0.015 Å in the crystal, in a cell of 192 atoms at one k-point, with Phonopy and no dipole–dipole correction. Imaginary modes count as real, and none as under 8 cm⁻¹. By our own approximation, each group that can turn has a weak further spring, so that its entropy tends to a free rotor's and doesn't grow without limit.", "known_errors": ["In a check against measurements, rev-vdW-DF2 met our marks for enthalpies and temperatures, but missed our mark for changes between like compounds. They're mostly halides, carbonyls, cyclopentadienyls and β-diketonates, with no amide or alkoxide. Some vibrations, single points and gases' shapes were redone after its first scores.", "On 69 measured crystals the enthalpy's mean error was 13% in rev-vdW-DF2, 13% in r²SCAN-D4, 19% in r²SCAN+rVV10 and 11% in PBE0-D4, with biases of +8%, +3%, +17% and +3%. Part of that is the measurements', as two of one compound differ by 13% on average, in the 39 that have several. In rev-vdW-DF2 the change between 92 like pairs was off by 14 kJ/mol (81% of its mean size), with the right sign in 40 of the 53 changes of 10 kJ/mol or more.", "On 29, the kelvins at which a measured pressure is reached were off by 8%, 12%, 8% and 12%, in that order of methods, and the pressures by a mean 1.0, 1.6, 1.0 and 1.7 powers of ten. For the 16 metal-organics, hypothetical packings included, log10 of the calculated pressure over the measured one averaged +1.2, +1.9, +0.1 and +2.4, and 9 M(acac)3's entropies of sublimation were 12 to 20% too high, which r²SCAN+rVV10's high enthalpies offset.", "Hypothetical packings were off by 24% in 25 enthalpies and 15% in 6 temperatures, in rev-vdW-DF2. The worst temperature, ZrBr4's, was off by -44%.", "A second DFT program, our DFT code, repeated 44 early crystals' static energies on the same structures. It differed by a mean 1.5% in r²SCAN+rVV10, but was always lower in rev-vdW-DF2: by 4 to 7% for compounds with carbon, and by up to 18% for halides.", "In small crystals, 680 eV (six tested) or finer grids (five) moved the static energies by 0.6% at most. Another 3 Å on the least vacuum and the mesh's least repeat (eleven) moved them by up to 0.3%, or 2% in SbI3. A larger cell for the vibrations moved six crystals' entropies by up to 1.6%, and their lowest optical modes by up to 7%, but in 39 whose first cell had forces of over 0.04 eV/Å it moved the entropy by up to 6%, and in 17 of those a low mode by 10 to 58%. ", "For a random 30 early molecules of over 35 atoms, a longer search of the gas's shapes, from another seed, gained at most 0.6 kJ/mol (0.3% of the static energy). "], "spin": {"net_unpaired_electrons": "0", "about": "No other spin of the crystal's own molecule was calculated. The monomer's spin was chosen separately."}, "sublimation": [{"change": "Ti2(C6H18N4Si)2(NMe2)4, crystal → Ti2(C6H18N4Si)2(NMe2)4, gas", "static_energy_kJ_per_mol": {"rev-vdW-DF2": 164.2, "r²SCAN-D4": 148.4, "r²SCAN+rVV10": 178.7, "PBE0-D4": 127.5, "range": "51.2 kJ/mol, 33% of their mean size"}, "enthalpy_at_298_K_kJ_per_mol": {"rev-vdW-DF2": 161.3, "r²SCAN-D4": 145.6, "r²SCAN+rVV10": 175.9, "PBE0-D4": 124.7, "range": "51.2 kJ/mol, 34% of their mean size"}, "entropy_at_298_K_and_1_bar_J_per_mol_K": 287, "zero_point_change_kJ_per_mol": -4.1}, {"change": "1/2 Ti2(C6H18N4Si)2(NMe2)4, crystal → TiC10H30N6Si (the monomer), gas", "static_energy_kJ_per_mol": {"rev-vdW-DF2": 230.7, "r²SCAN-D4": 231.5, "r²SCAN+rVV10": 248.6, "PBE0-D4": 223.6, "range": "25.0 kJ/mol, 11% of their mean size"}, "enthalpy_at_298_K_kJ_per_mol": {"rev-vdW-DF2": 228.7, "r²SCAN-D4": 229.4, "r²SCAN+rVV10": 246.6, "PBE0-D4": 221.5, "range": "25.1 kJ/mol, 11% of their mean size"}, "entropy_at_298_K_and_1_bar_J_per_mol_K": 251, "zero_point_change_kJ_per_mol": -1.2}], "vapour_pressure_over_the_crystal": {"°C": [25, 150, 200, 250], "log10_Pa": {"rev-vdW-DF2": [0.0], "r²SCAN-D4": [-5.5, 2.0, 3.9, 5.4], "r²SCAN+rVV10": [-10.8, -1.8, 0.5, 2.3], "PBE0-D4": [-1.8, 4.6, 6.2, 7.5]}, "K_at_which_it_is_133_Pa_(1_Torr)": {"rev-vdW-DF2": 473, "r²SCAN-D4": 426, "r²SCAN+rVV10": 517, "PBE0-D4": 365, "range": "152 K, 34% of their mean size"}, "share_of_the_molecules_there": {"Ti2(C6H18N4Si)2(NMe2)4": {"rev-vdW-DF2": 1.0, "r²SCAN-D4": 1.0, "r²SCAN+rVV10": 1.0, "PBE0-D4": 1.0}, "TiC10H30N6Si (the monomer)": {"rev-vdW-DF2": 4.7e-10, "r²SCAN-D4": 7.1e-13, "r²SCAN+rVV10": 9.2e-10, "PBE0-D4": 1.8e-16}}}, "parts_of_the_first_static_energy_kJ_per_mol": {"parting_the_rigid_molecules_in_rev-vdW-DF2": 181.5, "their_relaxing_in_the_gas_in_rev-vdW-DF2": -17.4, "the_D4_term_of_r²SCAN-D4": 111.4, "the_D4_term_of_PBE0-D4": 171.7}, "in_rev-vdW-DF2": {"mean_bonds_Å": {"measured": {"Ti–N": 1.92, "Ti to Ti (bridged, and perhaps no bond)": 2.81}, "relaxed_crystal": {"Ti–N": 1.93, "Ti to Ti (bridged, and perhaps no bond)": 2.819}, "gas": {"Ti–N": 1.925, "Ti to Ti (bridged, and perhaps no bond)": 2.82}}, "crystal": {"density_g_per_cm3": 1.253, "short_contacts_between_molecules_Å": {"H···H": 2.13, "N···H": 2.65, "C···H": 2.82}, "lowest_optical_modes_at_Γ_cm-1": "36 41 42 54 62 62 64 65 68 77 77 78", "space_group": "P-1", "hall_symbol": "-P 1", "cell_Å_and_degrees": [8.315, 10.529, 10.669, 68.169, 72.388, 78.559], "fractional_sites": "Ti 0.4037 0.0845 0.5778; Si 0.6526 0.2369 0.2581; N 0.4996 0.3174 0.1665; N 0.8148 0.1651 0.1495; N 0.7325 0.3578 0.2917; N 0.1976 0.1944 0.5408; N 0.4652 0.1201 0.7208; N 0.5842 0.1069 0.4137; C 0.3978 0.4430 0.1809; C 0.4213 0.2440 0.1125; C 0.8482 0.2121 0.9984; C 0.9664 0.0969 0.1970; C 0.8545 0.4462 0.1822; C 0.6522 0.4100 0.4060; C 0.1095 0.1684 0.4555; C 0.1079 0.3038 0.5944; C 0.3335 0.1167 0.8476; C 0.6282 0.1426 0.7273; H 0.3670 0.5084 0.0811; H 0.4679 0.5021 0.2094; H 0.2762 0.4227 0.2621; H 0.2906 0.2222 0.1755; H 0.4952 0.1451 0.1123; H 0.4132 0.3053 0.0042; H 0.9525 0.2806 0.9469; H 0.7349 0.2689 0.9638; H 0.8876 0.1239 0.9594; H 0.9412 0.0707 0.3106; H 0.0114 0.0004 0.1724; H 0.0723 0.1635 0.1464; H 0.7945 0.5502 0.1324; H 0.9181 0.4008 0.0999; H 0.9534 0.4614 0.2243; H 0.7458 0.4139 0.4596; H 0.5546 0.3444 0.4838; H 0.5898 0.5162 0.3699; H 0.1819 0.0875 0.4128; H 0.0895 0.2620 0.3668; H 0.9820 0.1346 0.5164; H 0.0937 0.4015 0.5079; H 0.1764 0.3227 0.6584; H 0.9778 0.2795 0.6594; H 0.3678 0.0376 0.9413; H 0.2130 0.0926 0.8424; H 0.3101 0.2172 0.8650; H 0.6226 0.2415 0.7447; H 0.7237 0.1458 0.6292; H 0.6728 0.0599 0.8142"}, "gas": {"Ti2(C6H18N4Si)2(NMe2)4": {"search": "The learned potential OrbMol-v2 relaxed 40 shaken starts, with any groups turned, and no other isomer tried. DFT relaxed the shape that it has in the crystal's start, and the potential's lowest. They ended within 0.3 kJ/mol.", "ligand_atoms_at_bonding_distance": "Ti has 4 N (×2)", "dipole_D": 0.0, "symmetry_within_0.3_Å": {"symmetry_number": 1}, "lowest_modes_cm-1": "17 26 29 34 42 45 54 56 58 61 64 67", "structure_Å": "Ti -0.937 0.402 0.974; Ti 0.937 -0.402 -0.974; Si 1.405 -1.767 2.015; Si -1.405 1.767 -2.015; N 2.524 -0.768 2.883; N 2.269 -2.990 1.129; N 0.361 -2.519 3.179; N -2.524 0.768 -2.883; N -2.269 2.990 -1.129; N -0.361 2.519 -3.179; N -0.598 1.769 2.291; N -2.655 -0.389 1.268; N 0.598 -1.769 -2.291; N 2.655 0.389 -1.268; N 0.476 -0.856 0.882; N -0.476 0.856 -0.882; C 2.942 -1.074 4.239; C 3.374 0.220 2.248; C 3.617 -3.405 1.467; C 1.581 -3.936 0.265; C 0.510 -3.884 3.643; C -0.505 -1.718 4.024; C -2.942 1.074 -4.239; C -3.374 -0.220 -2.248; C -3.617 3.405 -1.467; C -1.581 3.936 -0.265; C -0.510 3.884 -3.643; C 0.505 1.718 -4.024; C 0.656 2.499 2.283; C -1.454 2.167 3.390; C -3.799 0.506 1.224; C -3.009 -1.779 1.469; C -0.656 -2.499 -2.283; C 1.454 -2.167 -3.390; C 3.799 -0.506 -1.224; C 3.009 1.779 -1.469; H 3.985 -1.459 4.278; H 2.286 -1.834 4.685; H 2.907 -0.169 4.878; H 3.413 1.151 2.847; H 2.986 0.472 1.250; H 4.421 -0.138 2.137; H 3.637 -4.378 2.007; H 4.102 -2.652 2.103; H 4.232 -3.532 0.554; H 0.552 -3.601 0.075; H 2.092 -4.033 -0.714; H 1.538 -4.951 0.715; H 0.913 -3.933 4.678; H 1.195 -4.440 2.988; H -0.465 -4.412 3.650; H -1.520 -2.156 4.091; H -0.601 -0.695 3.622; H -0.114 -1.631 5.061; H -3.985 1.459 -4.278; H -2.286 1.834 -4.685; H -2.907 0.169 -4.878; H -3.413 -1.151 -2.847; H -2.986 -0.472 -1.250; H -4.421 0.138 -2.137; H -3.637 4.378 -2.007; H -4.102 2.652 -2.103; H -4.232 3.532 -0.554; H -0.552 3.601 -0.075; H -2.092 4.033 0.714; H -1.538 4.951 -0.715; H -0.913 3.933 -4.678; H -1.195 4.440 -2.988; H 0.465 4.412 -3.650; H 1.520 2.156 -4.091; H 0.601 0.695 -3.622; H 0.114 1.631 -5.061; H 1.274 2.207 1.421; H 1.243 2.304 3.204; H 0.484 3.595 2.224; H -0.953 2.006 4.369; H -2.389 1.588 3.392; H -1.714 3.246 3.335; H -4.534 0.201 0.452; H -3.478 1.535 0.981; H -4.330 0.533 2.199; H -3.586 -1.915 2.407; H -2.101 -2.398 1.531; H -3.641 -2.162 0.640; H -1.274 -2.207 -1.421; H -1.243 -2.304 -3.204; H -0.484 -3.595 -2.224; H 0.953 -2.006 -4.369; H 2.389 -1.588 -3.392; H 1.714 -3.246 -3.335; H 4.534 -0.201 -0.452; H 3.478 -1.535 -0.981; H 4.330 -0.533 -2.199; H 3.586 1.915 -2.407; H 2.101 2.398 -1.531; H 3.641 2.162 -0.640"}, "TiC10H30N6Si (the monomer)": {"search": "The learned potential OrbMol-v2 relaxed 56 shaken starts, with its groups turned and its ligands swung about the metal. DFT relaxed the shape that it has in the crystal's start, and the potential's lowest. The second ended lower, by 0.7 kJ/mol. The potential then pulled loose donor atoms onto the metal, and searched again if that helped. DFT relaxed the result, which lowered it by 72.6 kJ/mol.", "net_unpaired_electrons": 0, "ligand_atoms_at_bonding_distance": "Ti has 4 N", "dipole_D": 3.51, "symmetry_within_0.3_Å": {"symmetry_number": 1, "is_chiral": true}, "lowest_modes_cm-1": "14 38 43 54 60 67 85 90 97 113 124 138", "structure_Å": "Ti 0.829 1.030 -0.134; Si -1.243 -0.601 0.136; N -0.945 1.047 -0.071; N 1.547 1.419 -1.894; N 1.674 1.683 1.478; N 0.557 -1.142 0.004; N -2.104 -1.383 -1.133; N -1.867 -1.112 1.661; C 0.750 1.459 -3.110; C 2.936 1.737 -2.173; C 3.098 1.446 1.624; C 1.117 2.385 2.618; C 1.193 -1.805 1.156; C 0.955 -1.823 -1.245; C -2.775 -0.633 -2.180; C -2.169 -2.820 -1.308; C -1.411 -0.514 2.905; C -3.012 -1.985 1.847; H -0.306 1.263 -2.884; H 1.101 0.704 -3.847; H 0.820 2.448 -3.608; H 3.539 1.742 -1.252; H 3.040 2.737 -2.643; H 3.390 1.003 -2.873; H 3.493 0.860 0.773; H 3.322 0.867 2.545; H 3.682 2.389 1.677; H 0.041 2.554 2.470; H 1.605 3.371 2.762; H 1.260 1.815 3.561; H 0.836 -2.848 1.261; H 0.975 -1.266 2.085; H 2.290 -1.834 1.024; H 0.710 -2.901 -1.202; H 2.042 -1.724 -1.407; H 0.432 -1.380 -2.103; H -3.856 -0.874 -2.218; H -2.350 -0.863 -3.179; H -2.665 0.444 -1.994; H -1.644 -3.340 -0.491; H -3.216 -3.186 -1.317; H -1.706 -3.136 -2.265; H -2.240 0.017 3.415; H -0.618 0.222 2.713; H -1.022 -1.276 3.611; H -2.747 -2.899 2.417; H -3.433 -2.287 0.881; H -3.810 -1.466 2.414"}}}, "run_times": ["r²SCAN single point on a molecule, to choose its spin, in VASP (96 atoms): 98 s on 32 vCPUs (AMD EPYC).", "rev-vdW-DF2 relaxation of a crystal and its cell in VASP (96 atoms): 703 s on 16 vCPUs (Intel Xeon).", "rev-vdW-DF2 force constants of a crystal by finite differences in VASP, 4 runs (192 atoms): 3,995 to 5,781 s each on 16 vCPUs (AMD EPYC).", "phonons and free energies from the force constants, in Phonopy (96 atoms): 4 s on 4 vCPUs (AMD EPYC).", "single points on a crystal, up to r²SCAN+rVV10, in VASP (96 atoms): 489 s on 16 vCPUs (AMD EPYC).", "single points on a crystal, up to PBE0, in VASP (96 atoms): 10,323 s on 16 vCPUs (Intel Xeon).", "rev-vdW-DF2 single point on a molecule in its crystal's shape, in VASP (96 atoms): 166 s on 32 vCPUs (AMD EPYC).", "a search of a molecule's shapes, with the learned potential OrbMol-v2, 4 runs (48 to 96 atoms): 257 to 593 s each on 8 vCPUs (AMD EPYC, Intel Xeon).", "rev-vdW-DF2 relaxation of a molecule in VASP, 2 runs (96 atoms): 1,824 to 3,796 s each on 32 vCPUs (AMD EPYC).", "rev-vdW-DF2 force constants of a molecule by finite differences in VASP, 15 runs (96 atoms): 1,063 to 2,300 s each on 32 vCPUs (AMD EPYC, Intel Xeon).", "single points on a molecule, up to r²SCAN+rVV10, in VASP (96 atoms): 1,019 s on 32 vCPUs (AMD EPYC).", "single points on a molecule, up to PBE0, in VASP (96 atoms): 355 s on 32 vCPUs (Intel Xeon).", "r²SCAN single point on a molecule, to choose its spin, in VASP, 2 runs (48 atoms): 81 to 168 s each on 16 vCPUs (Intel Xeon).", "rev-vdW-DF2 relaxation of a molecule in VASP, 3 runs (48 atoms): 765 to 1,653 s each on 16 vCPUs (AMD EPYC).", "rev-vdW-DF2 force constants of a molecule by finite differences in VASP, 8 runs (48 atoms): 1,470 to 2,501 s each on 16 vCPUs (AMD EPYC, Intel Xeon).", "single points on a molecule, up to r²SCAN+rVV10, in VASP (48 atoms): 509 s on 16 vCPUs (AMD EPYC).", "single points on a molecule, up to PBE0, in VASP (48 atoms): 332 s on 16 vCPUs (AMD EPYC)."]}